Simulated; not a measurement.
{"property": "formation energy of a vacancy, by several methods", "host": "InGaZnO4", "host_structure": "ordered crystalline", "defect": "neutral vacancy of O, on that one of its 4 unlike sites whose bonds in r²SCAN's perfect crystal are about Ga 1.89, Ga 1.89, Zn 2.00, Zn 2.34 Å", "charge": 0, "unpaired_electrons": 0, "definition": "The energy to take one atom of O out of the crystal and into half a free O₂ molecule in its triplet, which each method calculates in a box of 11 Å at Γ, with no empirical correction. The vacancy was relaxed from one slightly shaken start, and no other form or spin was sought. The neutral state needn't be the stable one.", "in_every_method": "The structures are r²SCAN's, in fixed supercells on the host's r²SCAN lattice, and the other methods' values are at those. A method shares the doubts of those that it builds on. There is no zero-point, thermal or spin–orbit term, and the two functionals have no added dispersion term. The values are for supercells with no spin polarisation, and a state with opposite moments on two parts of the defect can be lower.", "check_against_measurements": "The measured energies are few and unsure, and were converted to these references. Those of O vacancies are in MgO, SrO, BaO, Cu₂O and ThO₂, where ThO₂'s is of an ionised vacancy, and the methods agree far better with each other than with MgO's, BaO's and ThO₂'s. Those of F centres are in CsCl, CsBr and CsI.", "methods": [{"method": "r²SCAN", "program": "dft", "how": "Plane-wave PAW DFT at 520 eV, in 252 sites. The structures were relaxed with one mean-value k-point, and the value is from single points with 2×2×2 k-points.", "known_error": "It missed 5 measured O vacancies by 0.98 eV on average (at worst 1.89 too low), and 3 F centres by 0.27.", "formation_energy_eV": 4.61}, {"method": "HSE06", "program": "dft", "how": "r²SCAN's value, plus the change from r²SCAN to HSE06 in self-consistent single points, in 84 sites at 520 eV with 2×2×2 k-points.", "known_error": "It missed 5 measured O vacancies by 1.25 eV on average (at worst 2.31 too low), and 3 F centres by 0.53.", "formation_energy_eV": 4.48}, {"method": "RPA+ on r²SCAN's orbitals", "program": "dft", "how": "r²SCAN's value, plus the change from r²SCAN to exact exchange with random-phase correlation and a local short-range correction, evaluated once on r²SCAN's orbitals. That is for the whole cell of 84 sites at 500 eV, without the cores' correlation, at the one k-point (½, ½, 0).", "known_error": "It missed 5 measured O vacancies by 0.90 eV on average (at worst 1.82 too low), and 3 F centres by 0.13.", "formation_energy_eV": 4.87, "each_run_with_its_scf": ["22.3 minutes on 32 vCPUs, with 22 GiB", "20.5 minutes on 32 vCPUs, with 23 GiB", "0.5 minutes on 32 vCPUs, with 3 GiB"]}, {"method": "RPA+ on HSE06's orbitals", "program": "dft", "how": "HSE06's value, plus the change from HSE06 to exact exchange with random-phase correlation and a local short-range correction, evaluated once on HSE06's orbitals. That is for the whole cell of 84 sites at 500 eV, without the cores' correlation, at the one k-point (½, ½, 0).", "known_error": "It missed 5 measured O vacancies by 0.86 eV on average (at worst 1.76 too low), and 3 F centres by 0.12.", "formation_energy_eV": 4.91, "each_run_with_its_scf": ["26.2 minutes on 32 vCPUs, with 33 GiB", "32.0 minutes on 32 vCPUs, with 35 GiB", "1.1 minutes on 32 vCPUs, with 3 GiB"]}, {"method": "CCSD(T) embedded in RPA+", "program": "dft", "how": "The value in RPA+ on HSE06's orbitals, plus the change when coupled cluster with singles, doubles and perturbative triples replaces it for 64 electrons on and around 3 O, 2 Ga and 2 Zn in the perfect crystal, and for the same region with its defect, in the same cell and at the same k-point. It keeps about 8 to 11 virtual natural orbitals for each occupied one, with an MP2 correction for more. The rest of the crystal stays in RPA+. The molecule is wholly in CCSD(T).", "known_error": "It missed 5 measured O vacancies by 0.84 eV on average (at worst 1.71 too low), and 3 F centres by 0.05. More virtual orbitals raised MgO's by 0.03 eV, but a Schottky pair's in NaCl by 0.27. No larger region was tried, and it could move a value by tenths of an eV.", "formation_energy_eV": 5.12, "each_run_with_its_scf_and_rpa": ["76.9 minutes on 32 vCPUs, with 38 GiB", "56.2 minutes on 32 vCPUs, with 36 GiB", "1.1 minutes on 32 vCPUs, with 3 GiB", "3.3 minutes on 32 vCPUs, with 8 GiB"]}], "warnings_in_those_runs": {"correlation_precision": "With these settings, the correlated method runs partly below double precision."}, "structures": {"about": "r²SCAN's places in the smaller cell, in Å, of the atoms near the change, in the perfect crystal and then with each defect. A star marks CCSD(T)'s region.", "unit_cell_ang": [[0.0, -3.296, 0.0], [-5.758, 0.0, 0.0], [2.003, 0.0, -8.598]], "supercell_ang": [[3.755, 0.0, 8.598], [-5.758, 9.887, 0.0], [-5.758, -9.887, 0.0]], "atoms": ["O* 0.00 0.00 0.00 → absent", "Ga* -0.91 -1.65 0.20 → -0.84 -1.52 0.21", "Ga* -0.91 1.65 0.20 → -0.84 1.52 0.21", "Zn* 1.98 0.00 0.28 → 1.82 0.00 0.22", "Zn* 0.09 0.00 -2.34 → 0.11 0.00 -2.51", "O* -0.92 1.65 -1.95 → -0.87 1.58 -1.94", "O* -0.92 -1.65 -1.95 → -0.87 -1.58 -1.94", "O -0.92 1.65 2.14 → -0.89 1.62 2.16", "O -0.92 -1.65 2.14 → -0.89 -1.62 2.17", "O 2.07 0.00 -2.06 → 2.01 0.00 -2.03", "O 1.94 0.00 2.26 → 1.88 0.00 2.20", "O -2.76 -1.65 -0.11 → -2.71 -1.65 -0.11", "O -2.76 1.65 -0.11 → -2.71 1.65 -0.11", "O 0.00 3.30 0.00 → -0.02 3.26 0.00", "O 0.00 -3.30 0.00 → -0.02 -3.26 0.00", "In 0.03 0.00 3.27 → 0.04 0.00 3.34"]}, "run_times": ["r²SCAN relaxation of the crystal, in the DFT code (14 atoms): 30 s on 16 vCPUs (AMD EPYC).", "r²SCAN relaxation, in the DFT code, 3 runs (2 to 251 atoms): 8 to 84 s each on 16 vCPUs (AMD EPYC).", "r²SCAN single point, in the DFT code, 5 runs (2 to 252 atoms): 11 to 232 s each on 16 vCPUs (AMD EPYC).", "HSE06 single point, in the DFT code, 3 runs (2 to 84 atoms): 15 to 91 s each on 16 vCPUs (AMD EPYC).", "RPA+ single point on r²SCAN's orbitals, in the DFT code, 2 runs (83 to 84 atoms): 1,230 to 1,338 s each on 32 vCPUs (AMD EPYC).", "RPA+ single point, in the DFT code, 2 runs (2 atoms): 34 to 67 s each on 32 vCPUs (Intel Xeon).", "RPA+ single point on HSE06's orbitals, in the DFT code, 2 runs (83 to 84 atoms): 1,577 to 1,921 s each on 32 vCPUs (AMD EPYC).", "CCSD(T) within RPA+ single point on HSE06's orbitals, in the DFT code, 2 runs (83 to 84 atoms): 3,376 to 4,613 s each on 32 vCPUs (AMD EPYC).", "CCSD(T) within RPA+ single point, in the DFT code (2 atoms): 201 s on 32 vCPUs (Intel Xeon)."]}